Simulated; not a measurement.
{"formula": "Er3FeSi3", "space_group": "C2/m", "property": "relaxed structure and formation energy", "method": {"name": "r²SCAN", "program": "our DFT code", "known_error": "On magnetic metals in our tests, it missed measured formation enthalpies by 0.08 eV per atom and volumes by 2% on average. Its competing phases and elements may have used one too. Put on one zero, their energies agreed within 0.13 meV per atom in nine of ten, but about one magnetic run in fifty ended in another state."}, "notes": ["A learned potential took the relaxation's first steps, and DFT finished it. No distortion of lower symmetry was looked for, except any that an order of spins or orbitals brings, so the crystal may be unstable against one.", "The hull is built from a list of measured and predicted phases of these elements, in the same method. Most of those were relaxed by a learned potential and then loosely by DFT, which in a few left the potential's cell as it was.", "The states at the Fermi level are averaged over about 0.1 eV.", "A label such as Er1 counts that element's sites, in the structure's order.", "The formation energy is relative to hcp Er (taken without spin, though weak 5d moments would lower it by about 20 meV per atom), ferromagnetic bcc Fe and diamond Si.", "Our list of phases has no other structure of this formula, so none was compared.", "Er is calculated as trivalent, with its 4f electrons held in the core, so their moment and levels are left out. Its PAW file is pslibrary's, regenerated with an added f projector that was set by agreement with VASP.", "Holding 4f in the core leaves false steps in formation energy from one lanthanide to the next. The energy above the hull mostly cancels these steps. r²SCAN puts the magnetic metals Cr, Fe and Co too low in energy beside many of their compounds, so one that has been made can seem unstable, most of all where that element is among its competing phases. In our tests, the formation energies of CoSb, Co₂P, Zr₂Co, HfCo₂, FeGe, FeSi and Cr₃Si lay about 0.1 to 0.2 eV per atom above measured ones, but those of Pt's alloys with Cr or Fe (CrPt₃, FePt, FePt₃ and Fe₃Pt) lay about as far below. A frozen 4f shell overstates the lanthanides' contraction. In our r²SCAN tests against measured cells, insulators' volumes were typically 2% too large with Pr or Nd and 1 to 2% too small with Dy to Tm, against 0.5% too large with Y, La or Lu.", "r²SCAN can give a metal moments that are too large, or that the real one lacks, and can choose the wrong order."], "caution": "Some of these results are doubtful; see the notes after them.", "values": {"formation_energy_eV_per_atom": -0.77, "energy_above_hull_meV_per_atom": 3, "band_gap_eV": 0.0, "states_at_fermi_level_per_eV_per_atom": 0.47, "unenhanced_sommerfeld_coefficient_mJ_per_K2_per_mol_of_atoms": 1.1, "density_g_per_cm3": 7.88, "volume_Å3_per_atom": 19.32, "magnetic_order_without_4f_moments": "antiferromagnetic", "kind_of_order_is_decided_in_this_method": true, "net_moment_without_4f_moments_μB_per_formula_unit": 0.0, "dimensions_of_bonding": 3, "is_polar": false, "nearest_neighbours_Å": {"Fe–Si": 2.37, "Si–Si": 2.49, "Er–Si": 2.88}, "neighbours": {"Er1": "7 Si at 2.88 to 3.27 Å, 4 Fe (1 at 2.99, 2 at 3.00 and 1 at 3.09 Å) and 4 Er (1 at 3.49, 2 at 3.55 and 1 at 3.57 Å)", "Er2": "7 Si at 2.91 to 3.06 Å and 7 Er at 3.46 to 3.76 Å", "Er3": "6 Si at 2.88 to 3.09 Å, 2 Fe at 3.22 Å and 6 Er at 3.46 to 3.60 Å", "Fe": "4 Si (2 at 2.37, 1 at 2.42 and 1 at 2.48 Å), 6 Er at 2.99 to 3.22 Å and 2 Fe at 3.16 Å", "Si1": "3 Fe (2 at 2.37 and 1 at 2.42 Å), 1 Si at 2.69 Å and 6 Er at 2.88 to 3.27 Å", "Si2": "2 Si at 2.49 and 2.51 Å (104° apart) and 7 Er at 2.90 to 3.06 Å", "Si3": "1 Fe at 2.48 Å, 1 Si at 2.49 Å (Fe–Si–Si 116°) and 7 Er at 2.88 to 3.09 Å"}, "lowest_mixture_of_other_formulas": [{"formula": "ErSi", "space_group": "Pnma", "share_of_atoms": 0.857, "formation_energy_eV_per_atom": -0.902, "structure_is_from": "the Materials Project"}, {"formula": "Fe", "share_of_atoms": 0.143}], "energy_above_that_mixture_meV_per_atom": 3}, "structure": {"cell": {"a": 10.381, "b": 4.15, "c": 13.434, "beta": 110.8}, "sites": [["Er", "4i", 0.0256, 0, 0.3785], ["Er", "4i", 0.1016, 0, 0.9209], ["Er", "4i", 0.2476, 0, 0.2276], ["Fe", "4i", 0.2548, 0, 0.59], ["Si", "4i", 0.3615, 0, 0.4567], ["Si", "4i", 0.3861, 0, 0.9247], ["Si", "4i", 0.4505, 0, 0.7627]], "relaxed_in": "r²SCAN", "before_relaxation": {"source": "a calculated one from the Materials Project", "space_group": "C2/m", "cell": {"a": 10.36, "b": 4.112, "c": 13.344, "beta": 111.23}, "sites": [["Er", "4i", 0.0253, 0, 0.3802], ["Er", "4i", 0.1004, 0, 0.9189], ["Er", "4i", 0.249, 0, 0.2297], ["Fe", "4i", 0.2531, 0, 0.5839], ["Si", "4i", 0.3541, 0, 0.4563], ["Si", "4i", 0.385, 0, 0.9242], ["Si", "4i", 0.444, 0, 0.7574]]}}, "notes_on_the_results": {"notes": ["The relaxed crystal is itself among the listed phases, one from the Materials Project, and the Materials Project or the COD lists a sample in its space group.", "In its magnetic order, a distortion shifts atoms by up to 0.02 Å, which is averaged out in the structure that is given."]}, "run_times": {"relaxation_and_ground_state": ["The learned potential PET-OMat, first guess at the structure, which DFT may not use (14 atoms): 9 s on 4 vCPUs (AMD EPYC).", "Our DFT code, r²SCAN single point (14 atoms, 36 k-points, spin-polarised): 24 s on 4 vCPUs (AMD EPYC).", "Our DFT code, r²SCAN single point, 30 runs: from 6 s (14 atoms, 200 k-points, light settings) to 2.1 min (56 atoms, 96 k-points, spin-polarised) on 16 vCPUs (AMD EPYC), summing to 23 min.", "Our DFT code, r²SCAN relaxation, 6 runs: from 15 s (14 atoms, 144 k-points, 7 steps) to 2.0 min (56 atoms, 36 k-points, spin-polarised, 6 steps) on 16 vCPUs (AMD EPYC), summing to 6.2 min.", "Our DFT code, r²SCAN single point with band energies (28 atoms, 192 k-points, bands at 196 k-points, spin-polarised): 2.9 min on 16 vCPUs (AMD EPYC).", "Together these used 8.5 vCPU-hours."]}}